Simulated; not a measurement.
{"material": "amorphous SiO₂/largely crystalline HfO₂ with an oxide layer of 75% Be and 25% Mg", "family": "dipole layers between amorphous silica and largely crystalline hafnia", "design": {"dopant": "Be", "codopant": "Mg", "share": 25}, "added_cations_1e14_per_cm2": {"Be": 5.44, "Mg": 1.81}, "method": "Learned potentials made this structure. NEP89 quenched the two films, and PET-MAD relaxed them, and then, with every mass set to 25 u, melted the middle of the stack at 5000 K, held it at 3200 K for 4.5 ps, cooled it to 1400 K in 9 ps and then to 100 K, and relaxed it. r²SCAN at 500 eV (PAW, Γ point, dipole correction) then relaxed it for up to 12 steps, towards 0.12 eV/Å. Atoms tagged 0 stayed where the potentials put them, and those tagged 2 moved as one body. The undoped stacks' and crystalline oxides' values were calculated beforehand in the DFT code, with the same PAW files. A threshold shift is the vacuum step of a blank, which is the same stack with a layer of HfO₂, less this stack's.", "check_against_measurements": "This method missed its check: for six elements, differences between mean shifts were 0.32 V off, where 0.25 was allowed and predicting no change gives 0.44. That supports a large change's direction, and not its size. The other quantities are unchecked. No measured shift was compared for Be.", "limits": "There is no silicon channel, gate metal or fixed charge, and the layer was put at the interface by hand. The potentials have no explicit long-range electrostatics. PET-MAD's energies favour large dipoles more than r²SCAN's do, so it probably exaggerates differences between layers. The slab's free faces can set its gap. The melt's height is fixed by an assumed volume for each oxide, which the added thickness mostly repeats.", "note": "This is one small glass. Its step scatters from glass to glass by 0.6 to 1.2 V, depending on the layer, so only the mean of many is a prediction. A state's shares are as the DFT code divides it among the atoms, and another division would give other shares.", "zero_of_the_shifts": "The blank only adds HfO₂ to HfO₂, which should shift nothing, yet its vacuum step lies 0.26 ± 0.05 V from that of the stack with no layer, for an unknown cause. So the zero of these shifts is unsure by about that much, and those from the blank were mostly more negative than the measured ones.", "threshold_shift_of_all_cells_V": {"mean": 0.016, "standard_error": 0.08, "cells": 127, "mean_from_the_stack_with_no_layer": 0.277}, "r2SCAN": {"vacuum_step_hafnia_less_silica_eV": -2.238, "slab_gap_eV": 3.904, "highest_filled_state_shares": {"O": 0.94, "Si": 0.03, "Hf": 0.01, "Be": 0.02, "Mg": 0.0}, "lowest_empty_state_shares": {"O": 0.4, "Si": 0.0, "Hf": 0.6, "Be": 0.0, "Mg": 0.0}, "threshold_shift_V": 0.235, "largest_force_left_eV_per_angstrom": 0.042, "dopants": {"Be": {"effective_coordination_number": 3.01, "oxygen_bond_angstrom": 1.576, "share_of_its_oxygens_on_Si": 0.62, "share_of_its_oxygens_on_Hf": 0.44}, "Mg": {"effective_coordination_number": 4.16, "oxygen_bond_angstrom": 2.085, "share_of_its_oxygens_on_Si": 0.5, "share_of_its_oxygens_on_Hf": 0.62}}, "Si_O_Si_bridges": 42, "oxygens_on_one_Si": 12, "O_O_bonds": 0}, "structure_from_the_learned_potentials": {"cell_angstrom": [10.5, 10.5, 28.0], "elements": "O O Si O Si Si Si O O O O Si O O O O O O O Si O Si O Si O Si Si O O Si O Si O O O O O Si O O Si O Si Si O O Si O O O O Si Si O O O Si O Si O O O O O O O O Si O Si Si O Hf O O Hf O Hf O O Hf O Hf O O O O O Hf Hf O O Hf O O O O Hf O O Hf O O O O O O O Hf Hf O O O O Hf O Hf O Hf Hf O O Hf Hf Hf O O Hf O O Hf O Hf O O O O Hf O Hf O O O O Be O Be Be Be O O O O O O O Mg Be Mg Be", "tags": "0111000110110110100101010110110110111100010001011111101100011000100111012211111112222121122112112121121111221221212222211222112122222111221121211111111111111111", "positions_angstrom": [[1.367, 3.552, 9.052], [0.135, 4.501, 11.201], [6.707, 5.136, 9.618], [3.663, 4.795, 13.201], [2.68, 0.043, 7.257], [1.785, 3.06, 7.556], [7.221, 2.867, 5.941], [3.577, 10.489, 12.263], [9.454, 0.389, 13.063], [1.906, 1.447, 7.489], [4.6, 2.478, 12.204], [2.407, 9.572, 12.904], [5.672, 4.278, 8.644], [10.27, 8.551, 14.59], [6.716, 8.85, 11.263], [3.459, 10.0, 8.603], [2.64, 2.529, 13.957], [0.466, 3.497, 6.631], [2.461, 7.602, 8.583], [1.551, 1.528, 14.576], [6.526, 1.433, 5.54], [10.353, 6.91, 14.759], [8.234, 2.994, 7.293], [6.947, 10.338, 10.451], [9.153, 5.465, 6.563], [5.485, 7.647, 11.351], [9.149, 1.56, 11.95], [6.089, 9.77, 6.774], [5.518, 0.566, 10.589], [4.909, 0.895, 12.074], [8.081, 5.749, 8.881], [0.162, 8.604, 10.837], [10.474, 1.965, 11.033], [5.876, 3.805, 6.154], [0.103, 2.203, 14.619], [0.187, 6.963, 10.752], [5.998, 6.359, 10.483], [0.931, 3.246, 10.618], [10.291, 7.312, 7.876], [7.688, 7.738, 7.351], [4.943, 3.433, 7.464], [9.219, 8.838, 11.461], [8.811, 6.591, 7.684], [9.366, 3.856, 6.411], [3.839, 0.305, 6.109], [4.069, 8.196, 10.708], [5.399, 0.698, 6.506], [2.313, 3.203, 11.424], [8.604, 5.668, 12.211], [5.388, 7.533, 12.921], [2.99, 8.284, 13.723], [10.164, 5.88, 11.83], [7.633, 4.296, 12.282], [5.242, 8.067, 8.564], [7.165, 4.072, 10.733], [0.357, 6.29, 13.288], [3.756, 8.474, 9.135], [8.5, 3.417, 5.021], [6.584, 8.789, 7.941], [5.244, 9.287, 15.164], [1.154, 6.366, 15.598], [1.533, 9.385, 6.96], [3.312, 3.668, 7.254], [7.314, 9.8, 8.99], [6.004, 0.497, 13.159], [0.505, 9.265, 9.353], [5.182, 1.82, 7.696], [9.186, 9.755, 14.204], [8.091, 0.825, 10.955], [3.296, 3.294, 12.697], [1.046, 8.33, 8.139], [1.383, 9.063, 11.774], [8.504, 9.589, 21.444], [5.006, 0.524, 22.972], [7.011, 3.641, 17.005], [1.796, 0.129, 17.716], [3.771, 1.148, 18.105], [4.802, 5.564, 16.773], [8.685, 6.874, 18.456], [5.096, 9.24, 19.16], [10.174, 2.898, 18.778], [10.251, 5.456, 21.163], [1.499, 4.337, 21.448], [3.254, 0.201, 21.16], [3.252, 5.448, 21.154], [3.282, 9.273, 17.294], [10.254, 0.206, 21.152], [10.374, 9.666, 17.562], [1.549, 5.403, 17.439], [6.754, 6.924, 22.545], [1.502, 0.523, 22.973], [9.602, 1.85, 17.102], [5.103, 10.349, 17.143], [1.499, 2.965, 22.923], [3.126, 4.134, 17.269], [10.219, 4.467, 17.292], [4.998, 2.966, 22.927], [8.36, 5.302, 17.161], [3.251, 2.922, 20.966], [6.963, 9.139, 17.159], [6.89, 2.775, 18.894], [8.501, 5.776, 22.979], [3.178, 6.643, 17.229], [1.26, 6.867, 18.765], [1.622, 9.295, 19.379], [1.46, 4.173, 19.282], [10.252, 8.179, 20.966], [6.752, 8.178, 20.962], [6.732, 7.856, 18.749], [10.253, 6.926, 22.551], [5.003, 5.775, 22.968], [5.072, 6.693, 18.833], [10.254, 2.93, 20.965], [8.424, 4.193, 19.198], [3.254, 6.921, 22.541], [3.253, 8.174, 20.958], [10.254, 1.673, 22.546], [6.754, 0.205, 21.155], [6.754, 1.671, 22.55], [3.163, 2.88, 18.844], [5.601, 1.305, 15.717], [8.504, 0.523, 22.972], [1.503, 9.588, 21.444], [3.253, 1.671, 22.551], [10.259, 8.185, 18.914], [5.044, 3.684, 19.245], [8.502, 8.218, 22.918], [3.35, 7.918, 18.798], [5.002, 8.216, 22.916], [8.505, 2.965, 22.92], [5.002, 4.333, 21.448], [6.754, 5.452, 21.156], [8.503, 4.34, 21.45], [1.573, 0.086, 13.838], [1.342, 1.69, 18.893], [8.448, 9.305, 19.329], [1.505, 8.216, 22.917], [5.004, 9.587, 21.444], [6.558, 0.993, 18.08], [8.476, 0.194, 17.738], [1.505, 5.775, 22.974], [1.936, 1.143, 16.091], [6.748, 2.926, 20.969], [8.998, 6.35, 15.48], [4.529, 8.047, 14.174], [6.501, 4.631, 13.334], [5.666, 0.214, 14.571], [5.898, 2.863, 15.885], [7.964, 8.653, 12.247], [6.662, 6.507, 16.865], [4.584, 6.522, 15.01], [5.099, 4.065, 15.426], [8.632, 1.591, 19.287], [8.488, 2.909, 12.597], [8.842, 0.185, 15.517], [7.894, 8.818, 13.802], [6.836, 7.974, 15.352], [5.135, 4.892, 14.028], [2.65, 6.338, 14.067], [9.681, 1.572, 15.604]]}, "structure_after_r2SCAN": {"cell_angstrom": [10.5, 10.5, 28.0], "elements": "O O Si O Si Si Si O O O O Si O O O O O O O Si O Si O Si O Si Si O O Si O Si O O O O O Si O O Si O Si Si O O Si O O O O Si Si O O O Si O Si O O O O O O O O Si O Si Si O Hf O O Hf O Hf O O Hf O Hf O O O O O Hf Hf O O Hf O O O O Hf O O Hf O O O O O O O Hf Hf O O O O Hf O Hf O Hf Hf O O Hf Hf Hf O O Hf O O Hf O Hf O O O O Hf O Hf O O O O Be O Be Be Be O O O O O O O Mg Be Mg Be", "tags": "0111000110110110100101010110110110111100010001011111101100011000100111012211111112222121122112112121121111221221212222211222112122222111221121211111111111111111", "positions_angstrom": [[1.367, 3.552, 9.052], [0.323, 4.5, 11.262], [6.721, 5.134, 9.605], [3.845, 4.861, 13.151], [2.68, 0.043, 7.257], [1.785, 3.06, 7.556], [7.221, 2.867, 5.941], [3.699, 10.58, 12.2], [9.587, 0.417, 13.016], [1.906, 1.447, 7.489], [4.782, 2.552, 12.189], [2.548, 9.64, 12.846], [5.672, 4.278, 8.644], [10.459, 8.588, 14.527], [6.809, 8.882, 11.247], [3.459, 10.0, 8.603], [2.8, 2.619, 13.906], [0.466, 3.497, 6.631], [2.461, 7.602, 8.583], [1.71, 1.605, 14.497], [6.526, 1.433, 5.54], [10.586, 6.953, 14.703], [8.234, 2.994, 7.293], [7.03, 10.374, 10.439], [9.153, 5.465, 6.563], [5.564, 7.683, 11.313], [9.271, 1.573, 11.902], [6.089, 9.77, 6.774], [5.624, 0.641, 10.538], [5.042, 0.966, 12.027], [8.081, 5.749, 8.881], [0.266, 8.602, 10.845], [10.616, 1.964, 11.03], [5.876, 3.805, 6.154], [0.261, 2.271, 14.533], [0.329, 6.967, 10.716], [6.035, 6.37, 10.468], [1.065, 3.244, 10.63], [10.291, 7.312, 7.876], [7.688, 7.738, 7.351], [4.943, 3.433, 7.464], [9.344, 8.797, 11.518], [8.811, 6.591, 7.684], [9.366, 3.856, 6.411], [3.839, 0.305, 6.109], [4.124, 8.225, 10.708], [5.399, 0.698, 6.506], [2.496, 3.209, 11.357], [8.752, 5.674, 12.137], [5.515, 7.581, 12.885], [3.167, 8.389, 13.698], [10.318, 5.894, 11.806], [7.772, 4.318, 12.217], [5.242, 8.067, 8.564], [7.23, 4.073, 10.7], [0.527, 6.325, 13.24], [3.756, 8.474, 9.135], [8.5, 3.417, 5.021], [6.584, 8.789, 7.941], [5.46, 9.356, 15.1], [1.408, 6.45, 15.536], [1.533, 9.385, 6.96], [3.312, 3.668, 7.254], [7.314, 9.8, 8.99], [6.164, 0.526, 13.069], [0.505, 9.265, 9.353], [5.182, 1.82, 7.696], [9.36, 9.775, 14.146], [8.23, 0.817, 10.903], [3.462, 3.362, 12.64], [1.046, 8.33, 8.139], [1.52, 9.088, 11.734], [8.806, 9.613, 21.349], [5.308, 0.548, 22.876], [7.295, 3.656, 16.906], [2.068, 0.17, 17.616], [4.04, 1.197, 17.985], [5.066, 5.603, 16.71], [8.974, 6.906, 18.38], [5.384, 9.283, 19.072], [10.468, 2.925, 18.683], [10.554, 5.481, 21.068], [1.802, 4.362, 21.353], [3.556, 0.225, 21.064], [3.554, 5.472, 21.058], [3.556, 9.315, 17.204], [10.556, 0.23, 21.056], [10.653, 9.696, 17.477], [1.824, 5.443, 17.363], [7.056, 6.948, 22.45], [1.804, 0.547, 22.877], [9.872, 1.885, 17.026], [5.376, 10.397, 17.065], [1.801, 2.989, 22.827], [3.396, 4.174, 17.182], [10.506, 4.496, 17.216], [5.301, 2.99, 22.831], [8.643, 5.324, 17.089], [3.554, 2.946, 20.871], [7.232, 9.158, 17.069], [7.182, 2.8, 18.799], [8.803, 5.8, 22.883], [3.443, 6.679, 17.178], [1.526, 6.9, 18.69], [1.91, 9.333, 19.286], [1.758, 4.213, 19.194], [10.554, 8.204, 20.87], [7.055, 8.202, 20.866], [7.022, 7.883, 18.663], [10.556, 6.951, 22.455], [5.305, 5.799, 22.872], [5.349, 6.744, 18.758], [10.556, 2.954, 20.869], [8.711, 4.22, 19.111], [3.556, 6.945, 22.446], [3.555, 8.198, 20.862], [10.557, 1.697, 22.451], [7.057, 0.229, 21.059], [7.056, 1.695, 22.454], [3.451, 2.92, 18.744], [5.896, 1.36, 15.641], [8.806, 0.547, 22.877], [1.805, 9.612, 21.348], [3.556, 1.695, 22.455], [10.541, 8.215, 18.822], [5.338, 3.718, 19.149], [8.805, 8.242, 22.823], [3.623, 7.968, 18.712], [5.304, 8.24, 22.82], [8.807, 2.989, 22.825], [5.305, 4.357, 21.352], [7.056, 5.477, 21.061], [8.806, 4.364, 21.355], [1.701, 0.166, 13.756], [1.638, 1.729, 18.805], [8.736, 9.334, 19.242], [1.807, 8.241, 22.821], [5.306, 9.611, 21.348], [6.838, 1.015, 18.016], [8.752, 0.221, 17.662], [1.807, 5.8, 22.878], [2.127, 1.21, 16.004], [7.05, 2.95, 20.874], [9.26, 6.368, 15.434], [4.716, 8.159, 14.13], [6.672, 4.688, 13.282], [5.905, 0.271, 14.5], [6.184, 2.916, 15.8], [8.052, 8.664, 12.242], [6.938, 6.521, 16.812], [4.814, 6.598, 14.988], [5.334, 4.098, 15.366], [8.924, 1.622, 19.212], [8.607, 2.924, 12.532], [9.068, 0.216, 15.467], [8.043, 8.853, 13.797], [7.013, 7.986, 15.302], [5.322, 4.916, 13.971], [2.9, 6.426, 14.022], [9.88, 1.609, 15.531]]}, "run_times": ["melt and quench of 2 cells with the learned potential PET-MAD, 64 runs (160 atoms): 1,995 to 9,053 s each on 4 vCPUs (AMD EPYC, Intel Xeon).", "r²SCAN relaxation, 128 runs (160 atoms): 138 to 1,126 s each on 16 vCPUs (AMD EPYC, Intel Xeon).", "HSE06 single point, 4 runs (160 atoms): 583 to 738 s each on 16 vCPUs (Intel Xeon)."]}